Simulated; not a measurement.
{"formula": "CoPt4Cu2", "space_group": "Cmmm", "property": "optical response and colour of a metal", "method": {"name": "r²SCAN", "program": "dft", "known_error": "In our tests on 21 metals, its reflectance near 633 nm missed the measured one by 4 percentage points in the median, but by 19 to 28 in copper, TiN and AuAl₂, and in an earlier test by 38 in VN."}, "notes": ["The spectrum is that of independent particles, without local fields or spin–orbit coupling. The free electrons' damping isn't calculated, but taken as 0.1 eV. The transitions between bands are smeared by 0.1 eV, and their lifetimes, which would smooth peaks and dips, are left out.", "A reflectance is a flat surface's at normal incidence, and the colour is that of its mirror reflection in daylight. They and ε are means over polarisations. The film is free-standing and has that mean ε, and the sunlight is AM1.5G. The sphere is far smaller than the wavelength, and a value for a range is a mean over photon energy.", "r²SCAN puts the filled d bands of Cu too high, so any transitions from them begin too low, in a true metal by some tenths of an eV. These are the figures of the magnetic order that is given, and can change much with that order. The plasma energy and colour can be far off if the moments are false.", "The lowest plasmon is taken as the first energy at which ε₁ rises through zero with an ε₂ under 2, or under 5 if that zero is sharp.", "The remaining notes are on the crystal's structure and ground state.", "r²SCAN puts the magnetic metals Cr, Fe and Co too low in energy beside many of their compounds, so one that has been made can seem unstable, most of all where that element is among its competing phases.", "r²SCAN can give a metal moments that are too large, or that the real one lacks, and can choose the wrong order."], "structure": {"cell": {"a": 3.943, "b": 18.302, "c": 2.681}, "sites": [["Co", "2a", 0, 0, 0], ["Pt", "4i", 0, 0.1535, 0], ["Pt", "4j", 0, 0.4281, 0.5], ["Cu", "4j", 0, 0.2859, 0.5]], "relaxed_in": "r²SCAN", "starting_structure": "a calculated one from the Alexandria database"}, "values": {"unscreened_plasma_energy_of_free_electrons_eV": 5.1, "least_unscreened_plasma_energy_over_polarisations_eV": 3.77, "polarisation_of_plasmon_and_onset": "along c", "lowest_plasmon_eV": null, "interband_onset_eV": null, "reflectance_percent": {"450 nm": 63, "550 nm": 67, "633 nm": 69, "650 nm": 69}, "permittivity_at_633_nm": {"ε1": -13, "ε2": 25}, "interband_ε2": {"0.5 eV": 89, "0.75 eV": 80, "1 eV": 61, "1.25 eV": 45, "1.5 eV": 35, "2 eV": 24, "3 eV": 12, "5 eV": 4.8}, "plasmonic_quality_−ε1/ε2_at_633_nm": 0.53, "colour_CIELAB": {"L*": 85, "a*": 1, "b*": 4, "C*": 4}, "sunlight_absorbed_by_an_opaque_piece_percent": 30, "daylight_through_a_10_nm_film_percent": 19, "width_of_hyperbolic_range_eV": 0.0, "absorption_of_a_small_sphere_in_water_um2_per_um3": {"400 to 700 nm": 14, "700 to 1350 nm": 3.1}, "mean_interband_ε2_from_800_to_2500_nm": 60}, "ground_state": {"method": "r²SCAN", "program": "dft", "energy_above_hull_meV_per_atom": 92, "magnetic_order": "ferromagnetic"}, "notes_on_the_results": {"notes": ["The free electrons' plasma energy is 5.10 eV (4.3 along a, 3.8 along b and 6.7 along c). The plasmon is given for light polarised along c, where the crystal conducts best. That polarisation's ε₁ first rises through zero at 5.94 eV, but with an ε₂ of 4.2 that is too damped to count as a plasmon. With such a loss a zero counts only if its width is under a fifth of its energy, and this one's width is 4.02 eV. That polarisation has no plasmon up to 24 eV.", "For light polarised along c, the ε₂ of the transitions between bands is already over 1 at 0.3 eV, the lowest energy that is looked at, so no onset is given.", "At 633 nm, depending on the polarisation, it reflects 69% along a, 66% along b and 72% along c, a contrast of 6 points.", "The absorption of a small sphere of it in water has no strong, clear peak between 0.5 and 5 eV, but rises to 102 μm² per μm³ by 5 eV. The sphere's plasmon needs ε₁ near −3.5 and a small ε₂.", "From 5.81 eV to 6.29 eV, ε₁ is negative for one polarisation and positive for another, and that is the widest of several such stretches. But to count as hyperbolic it has to be larger in size than ε₂ in both, and no such range is 0.05 eV wide. Within that stretch it comes nearest at 5.97 eV, where ε is 0.23 + 3.8i along a, −0.24 + 4.2i along b and 0.06 + 4.2i along c."]}, "run_times": {"this_property": ["r²SCAN single point with independent-particle optics (7 atoms, 896 k-points, 448-point k-mesh for the optics, 125 bands, k·p interpolation between the k-points, spin-polarised): 66 s on 16 vCPUs (AMD EPYC)."]}}